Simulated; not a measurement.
{"formula": "ZnAlAsSe", "space_group": "R3m", "property": "effective masses", "method": {"name": "r²SCAN without spin–orbit coupling or phonons, as the bare bands' conductivity masses, averaged over each edge's carriers at 300 K", "program": "The DFT code and BoltzTraP2 26.3.1", "known_error": "In our tests against HSE06 with spin–orbit coupling, r²SCAN's mean masses were 8% off for the electrons of 12 semiconductors and 13% off for the holes of nine, which were mostly too light."}, "notes": ["A carrier's mass is the harmonic mean over directions.", "The distance to the next band is the least at one k-point, among the states within 0.1 eV of the edge.", "Spin–orbit coupling splits a degenerate valence top, and can make the holes' density-of-states mass lighter.", "The remaining notes are on the crystal's structure and ground state.", "The gap in r²SCAN is typically 20 to 30% too narrow, by our tests."], "values": {"electron_mass_mₑ": 0.15, "electron_masses_by_direction_mₑ": {"in the ab plane": 0.16, "along c": 0.14}, "electron_density_of_states_mass_mₑ": 0.15, "effective_density_of_conduction_states_at_300_K_per_cm3": 1.4e+18, "conduction_bottom_at": "Γ", "distance_to_the_next_conduction_band_eV": 0.91, "hole_mass_mₑ": 0.53, "hole_masses_by_direction_mₑ": {"in the ab plane": 0.4, "along c": 1.6}, "hole_density_of_states_mass_mₑ": 1.3, "effective_density_of_valence_states_at_300_K_per_cm3": 3.8e+19, "valence_top_at": "Γ", "distance_to_the_next_valence_band_eV": 0.0}, "structure": {"cell": {"a": 4.011, "c": 19.63}, "sites": [["Zn", "3a", 0, 0, 0], ["Al", "3a", 0, 0, 0.496], ["As", "3a", 0, 0, 0.1234], ["Se", "3a", 0, 0, 0.6205]], "relaxed_in": "r²SCAN", "starting_structure": "a calculated one, made by putting other elements into a structure from the Materials Project or the Crystallography Open Database and relaxing it with the learned potential PET-OMat"}, "ground_state": {"method": "r²SCAN", "program": "dft", "energy_above_hull_meV_per_atom": 1, "magnetic_order": "none"}, "notes_on_the_results": {"notes": ["Two bands meet at the valence top."]}, "run_times": {"this_property": ["r²SCAN single point with band energies, 6 runs (4 atoms, 108 k-points): from 3 s (bands at 58 k-points) to 11 s (bands at 249 k-points) on 4 vCPUs (AMD EPYC), summing to 53 s.", "BoltzTraP2, band interpolation and Boltzmann transport (4 atoms, 4 bands, 736 irreducible k-points): 30 s on 4 vCPUs (Intel Xeon).", "Together these used 5.5 vCPU-minutes."]}}